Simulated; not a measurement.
{"formula": "YCu2In", "space_group": "P6_3/mmc", "property": "electric field gradients and quadrupole couplings", "method": {"name": "r²SCAN", "program": "dft", "known_error": "In our tests on 74 crystals, 83 quadrupole couplings of various elements lay typically 10% from the measured ones, and within 25% four times in five, though small ones can be far off."}, "notes": ["The gradients are for atoms at rest. Vzz is the tensor's principal value of largest size. A coupling is the size of eQVzz/h, for the isotope's tabulated quadrupole moment Q (Stone, IAEA, INDC(NDS)-0833, 2021).", "Spin–orbit coupling is left out, which can move the gradients at and beside In. In our tests it moved some heavy elements' by next to nothing, and Bi's in Bi₂Se₃ by over half."], "caution": "Some of these results are doubtful; see the notes after them.", "structure": {"cell": {"a": 4.513, "c": 8.415}, "sites": [["Y", "2c", "1/3", "2/3", 0.25], ["Cu", "4f", "1/3", "2/3", 0.5932], ["In", "2a", 0, 0, 0]], "relaxed_in": "r²SCAN", "starting_structure": "a calculated one from the Alexandria database"}, "values": {"sites": {"Y": {"Vzz_1e21_V_per_m2": -0.85, "asymmetry": 0.0}, "Cu": {"Vzz_1e21_V_per_m2": -1.12, "asymmetry": 0.0, "Vzz_axis": "along c (along its bonds to Cu and Y)", "isotope": "63Cu", "quadrupole_coupling_size_MHz": 5.97, "highest_NQR_line_MHz": 2.99}, "In": {"Vzz_1e21_V_per_m2": 16.9, "asymmetry": 0.0, "isotope": "115In", "quadrupole_coupling_size_MHz": 316, "highest_NQR_line_MHz": 52.6}}}, "ground_state": {"method": "r²SCAN", "program": "dft", "energy_above_hull_meV_per_atom": 40, "magnetic_order": "none"}, "notes_on_the_results": {"notes": ["By Löwdin's projections, Cu's d orbitals hold 9.72 electrons, and dxy + dx²−y² − (dxz + dyz)/2 − dz² is 0.00, with z along the axis of Vzz. These counts move charge from anions to cations, so they compare only between sites with like neighbours, and to about 0.03 electron. A positive imbalance makes Vzz more positive, but uneven p orbitals, which aren't counted, often outweigh it.", "At Y and In, a coarser mesh of k-points may change the gradient by up to a quarter, or by 0.04 × 10²¹ V/m² where it is small."]}, "run_times": {"this_property": ["r²SCAN single point with electric field gradients (8 atoms, 3,240 k-points): 17 s on 16 vCPUs (Intel Xeon).", "r²SCAN single point with electric field gradients (8 atoms, 1,568 k-points): 32 s on 4 vCPUs (Intel Xeon).", "r²SCAN single point (8 atoms, 726 k-points): 29 s on 4 vCPUs (Intel Xeon).", "Together these used 8.6 vCPU-minutes."]}}